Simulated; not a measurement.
{"material": "amorphous SiO₂/largely crystalline HfO₂ with an oxide layer of 75% Ta and 25% V", "family": "dipole layers between amorphous silica and largely crystalline hafnia", "design": {"dopant": "Ta", "codopant": "V", "share": 25}, "added_cations_1e14_per_cm2": {"Ta": 5.44, "V": 1.81}, "method": "Learned potentials made this structure. NEP89 quenched the two films, and PET-MAD relaxed them, and then, with every mass set to 25 u, melted the middle of the stack at 5000 K, held it at 3200 K for 4.5 ps, cooled it to 1400 K in 9 ps and then to 100 K, and relaxed it. r²SCAN at 500 eV (PAW, Γ point, dipole correction) then relaxed it for up to 12 steps, towards 0.12 eV/Å. Atoms tagged 0 stayed where the potentials put them, and those tagged 2 moved as one body. The undoped stacks' and crystalline oxides' values were calculated beforehand in the DFT code, with the same PAW files. A threshold shift is the vacuum step of a blank, which is the same stack with a layer of HfO₂, less this stack's.", "check_against_measurements": "This method missed its check: for six elements, differences between mean shifts were 0.32 V off, where 0.25 was allowed and predicting no change gives 0.44. That supports a large change's direction, and not its size. The other quantities are unchecked. No measured shift was compared for V.", "limits": "There is no silicon channel, gate metal or fixed charge, and the layer was put at the interface by hand. The potentials have no explicit long-range electrostatics. PET-MAD's energies favour large dipoles more than r²SCAN's do, so it probably exaggerates differences between layers. The slab's free faces can set its gap. The melt's height is fixed by an assumed volume for each oxide, which the added thickness mostly repeats.", "note": "This is one small glass. Its step scatters from glass to glass by 0.6 to 1.2 V, depending on the layer, so only the mean of many is a prediction. A state's shares are as the DFT code divides it among the atoms, and another division would give other shares.", "zero_of_the_shifts": "The blank only adds HfO₂ to HfO₂, which should shift nothing, yet its vacuum step lies 0.26 ± 0.05 V from that of the stack with no layer, for an unknown cause. So the zero of these shifts is unsure by about that much, and those from the blank were mostly more negative than the measured ones. This layer's mean shift is negative from the blank and positive from the stack with no layer, so the calculation doesn't show which way it moves a threshold.", "threshold_shift_of_all_cells_V": {"mean": -0.199, "standard_error": 0.051, "cells": 126, "mean_from_the_stack_with_no_layer": 0.058}, "r2SCAN": {"vacuum_step_hafnia_less_silica_eV": -1.296, "slab_gap_eV": 2.583, "highest_filled_state_shares": {"Si": 0.0, "O": 0.95, "Hf": 0.04, "V": 0.0, "Ta": 0.01}, "lowest_empty_state_shares": {"Si": 0.0, "O": 0.28, "Hf": 0.03, "V": 0.67, "Ta": 0.02}, "threshold_shift_V": -0.108, "largest_force_left_eV_per_angstrom": 0.083, "dopants": {"Ta": {"effective_coordination_number": 5.32, "oxygen_bond_angstrom": 1.95, "share_of_its_oxygens_on_Si": 0.16, "share_of_its_oxygens_on_Hf": 0.78}, "V": {"effective_coordination_number": 3.9, "oxygen_bond_angstrom": 1.723, "share_of_its_oxygens_on_Si": 0.11, "share_of_its_oxygens_on_Hf": 0.67}}, "Si_O_Si_bridges": 44, "oxygens_on_one_Si": 8, "O_O_bonds": 0}, "structure_from_the_learned_potentials": {"cell_angstrom": [10.5, 10.5, 30.0], "elements": "Si O Si O O Si Si O Si O O O O Si O Si O O O O Si O Si O O Si Si Si O O O O Si O O Si O O O Si O O O Si O Si O O O O O O O Si Si O O O O O O O Si Si Si O Si O O Si O O O Hf O O O Hf Hf O Hf O O O O O O O O O O Hf O O O Hf O O O Hf O O O O O Hf O O O Hf O Hf O Hf Hf O Hf O O O O O Hf Hf O Hf Hf O O O Hf O Hf Hf O O Hf O O O Hf O Hf Hf O O V O O O O Ta O Ta O Ta O O Ta O O O O O Ta O O O O O Ta V", "tags": "0000110001101111111110100001111010101101010011010100110011100000000011001221112122121221222111111121221122212212212212111222111122122112212221111111111111111111111111111111", "positions_angstrom": [[4.75, 7.036, 8.767], [2.42, 5.132, 6.021], [0.911, 1.338, 6.286], [9.968, 1.146, 5.517], [5.768, 1.109, 12.33], [7.304, 5.646, 9.452], [4.015, 5.354, 6.399], [6.361, 6.863, 8.977], [9.177, 10.267, 5.95], [10.144, 8.344, 9.824], [7.176, 1.092, 9.803], [8.077, 5.046, 8.12], [0.602, 3.017, 12.455], [4.508, 1.363, 11.284], [6.486, 4.414, 10.127], [9.826, 8.88, 11.327], [2.386, 4.548, 10.648], [7.719, 6.558, 13.665], [4.676, 0.742, 9.778], [2.198, 8.546, 9.678], [1.262, 4.621, 9.505], [4.184, 5.686, 8.008], [3.079, 8.075, 10.964], [8.884, 2.545, 8.232], [4.571, 6.675, 5.611], [6.017, 2.934, 6.374], [1.333, 4.062, 6.615], [6.035, 2.256, 13.497], [9.566, 7.605, 12.309], [4.617, 5.421, 11.757], [3.47, 9.235, 11.979], [9.097, 10.41, 7.59], [9.844, 3.52, 11.644], [2.568, 8.235, 5.63], [4.522, 2.958, 10.996], [8.727, 3.839, 7.259], [8.556, 9.944, 11.545], [6.308, 3.668, 12.737], [7.56, 3.459, 6.17], [8.621, 6.287, 12.273], [10.188, 4.301, 6.622], [4.647, 2.309, 14.358], [1.618, 2.688, 5.78], [0.97, 7.788, 8.983], [1.02, 6.18, 9.115], [8.426, 0.932, 10.839], [4.386, 8.223, 7.707], [8.668, 2.347, 11.627], [6.209, 0.022, 7.626], [9.829, 0.821, 10.004], [0.701, 8.116, 7.448], [10.209, 9.089, 5.43], [10.379, 3.987, 10.142], [2.993, 5.378, 11.917], [6.171, 10.5, 5.996], [0.667, 1.459, 7.886], [8.068, 6.289, 10.742], [2.688, 4.617, 13.279], [4.347, 7.435, 10.239], [5.818, 1.536, 5.535], [7.659, 10.104, 5.42], [1.819, 3.884, 8.136], [4.148, 8.184, 6.084], [5.887, 1.155, 8.736], [1.2, 8.951, 6.144], [4.926, 4.071, 5.982], [9.696, 1.158, 8.476], [5.078, 9.391, 5.495], [9.268, 4.82, 12.45], [5.529, 4.154, 11.395], [1.77, 10.483, 6.156], [5.759, 2.565, 7.945], [1.301, 7.73, 21.004], [4.3, 2.47, 24.156], [0.3, 9.474, 22.567], [1.194, 0.95, 13.831], [9.452, 4.238, 20.547], [5.326, 9.474, 20.456], [6.966, 7.72, 23.053], [4.183, 9.787, 18.689], [4.303, 5.969, 24.154], [3.157, 0.721, 24.577], [7.623, 3.867, 17.071], [5.599, 7.718, 24.525], [1.068, 1.635, 18.808], [0.302, 5.972, 22.567], [5.551, 9.472, 22.569], [4.152, 4.322, 20.716], [0.347, 4.22, 24.522], [8.076, 2.47, 22.764], [8.079, 5.97, 22.762], [1.142, 2.11, 16.815], [6.737, 7.779, 20.874], [9.469, 8.418, 15.368], [3.549, 2.534, 19.188], [5.291, 6.0, 20.425], [9.104, 2.443, 18.865], [1.766, 3.832, 17.697], [8.407, 4.22, 24.575], [0.099, 6.024, 20.43], [5.548, 2.471, 22.568], [3.158, 7.721, 24.576], [2.86, 0.926, 17.203], [9.318, 7.669, 20.753], [0.297, 2.469, 22.564], [9.552, 2.469, 24.152], [3.156, 4.221, 24.58], [4.141, 0.683, 20.722], [5.598, 4.219, 24.524], [9.555, 9.469, 24.155], [6.708, 0.582, 20.874], [9.551, 5.969, 24.152], [0.35, 0.721, 24.524], [2.272, 2.676, 13.368], [1.715, 4.22, 23.051], [2.828, 9.471, 22.765], [0.009, 2.4, 20.413], [5.551, 5.97, 22.567], [9.452, 0.669, 20.672], [9.129, 9.299, 18.945], [6.75, 6.034, 19.065], [8.409, 0.722, 24.579], [4.302, 9.47, 24.154], [6.965, 0.72, 23.054], [6.679, 4.226, 20.896], [0.162, 9.395, 20.461], [5.671, 9.172, 17.017], [7.887, 0.744, 17.147], [2.826, 2.471, 22.766], [2.829, 5.969, 22.765], [5.208, 2.535, 20.506], [5.598, 0.722, 24.526], [1.715, 0.72, 23.05], [2.952, 7.74, 18.545], [2.489, 2.517, 15.383], [8.077, 9.471, 22.771], [1.717, 7.72, 23.051], [4.169, 7.751, 20.314], [8.408, 7.717, 24.579], [0.349, 7.722, 24.523], [6.964, 4.22, 23.051], [1.475, 4.125, 20.732], [7.99, 0.714, 19.223], [7.892, 4.187, 19.168], [6.591, 2.428, 19.098], [6.652, 9.294, 18.839], [3.898, 1.149, 15.669], [4.236, 7.901, 17.014], [0.539, 10.471, 16.449], [9.908, 2.554, 15.898], [5.297, 0.639, 16.476], [2.042, 10.005, 13.128], [2.379, 6.878, 11.823], [8.11, 2.322, 16.198], [4.004, 5.766, 18.693], [8.041, 7.637, 19.286], [6.516, 9.033, 15.043], [1.558, 8.722, 14.469], [2.779, 0.647, 19.265], [1.525, 0.714, 20.942], [1.373, 7.923, 17.047], [7.269, 2.028, 14.517], [3.092, 1.202, 12.112], [9.18, 6.13, 18.828], [2.717, 4.435, 19.191], [1.614, 6.123, 19.081], [0.693, 9.536, 11.918], [7.336, 7.585, 17.013], [3.533, 10.388, 14.682], [1.741, 9.444, 19.129], [7.773, 7.748, 15.202], [0.635, 8.908, 15.93]]}, "structure_after_r2SCAN": {"cell_angstrom": [10.5, 10.5, 30.0], "elements": "Si O Si O O Si Si O Si O O O O Si O Si O O O O Si O Si O O Si Si Si O O O O Si O O Si O O O Si O O O Si O Si O O O O O O O Si Si O O O O O O O Si Si Si O Si O O Si O O O Hf O O O Hf Hf O Hf O O O O O O O O O O Hf O O O Hf O O O Hf O O O O O Hf O O O Hf O Hf O Hf Hf O Hf O O O O O Hf Hf O Hf Hf O O O Hf O Hf Hf O O Hf O O O Hf O Hf Hf O O V O O O O Ta O Ta O Ta O O Ta O O O O O Ta O O O O O Ta V", "tags": "0000110001101111111110100001111010101101010011010100110011100000000011001221112122121221222111111121221122212212212212111222111122122112212221111111111111111111111111111111", "positions_angstrom": [[4.75, 7.036, 8.767], [2.42, 5.132, 6.021], [0.911, 1.338, 6.286], [9.968, 1.146, 5.517], [5.68, 1.0, 12.199], [7.298, 5.631, 9.426], [4.015, 5.354, 6.399], [6.361, 6.863, 8.977], [9.177, 10.267, 5.95], [10.172, 8.378, 9.83], [7.157, 1.107, 9.813], [8.077, 5.046, 8.12], [0.648, 2.884, 12.527], [4.409, 1.348, 11.21], [6.464, 4.435, 10.152], [9.808, 8.901, 11.324], [2.441, 4.615, 10.632], [7.593, 6.366, 13.392], [4.611, 0.765, 9.701], [2.218, 8.527, 9.654], [1.293, 4.62, 9.509], [4.184, 5.686, 8.008], [3.09, 8.07, 10.941], [8.884, 2.545, 8.232], [4.571, 6.675, 5.611], [6.017, 2.934, 6.374], [1.333, 4.062, 6.615], [5.959, 2.097, 13.394], [9.557, 7.592, 12.266], [4.645, 5.399, 11.844], [3.459, 9.284, 11.897], [9.097, 10.41, 7.59], [9.939, 3.445, 11.665], [2.568, 8.235, 5.63], [4.475, 2.96, 11.008], [8.727, 3.839, 7.259], [8.517, 9.935, 11.526], [6.314, 3.533, 12.713], [7.56, 3.459, 6.17], [8.682, 6.224, 12.157], [10.188, 4.301, 6.622], [4.531, 2.191, 14.179], [1.618, 2.688, 5.78], [0.97, 7.788, 8.983], [0.99, 6.175, 9.127], [8.415, 0.929, 10.834], [4.386, 8.223, 7.707], [8.704, 2.331, 11.628], [6.209, 0.022, 7.626], [9.815, 0.804, 9.998], [0.701, 8.116, 7.448], [10.209, 9.089, 5.43], [10.479, 3.889, 10.161], [3.015, 5.403, 11.936], [6.171, 10.5, 5.996], [0.667, 1.459, 7.886], [8.197, 6.236, 10.62], [2.65, 4.64, 13.286], [4.356, 7.396, 10.252], [5.818, 1.536, 5.535], [7.659, 10.104, 5.42], [1.819, 3.884, 8.136], [4.148, 8.184, 6.084], [5.887, 1.155, 8.736], [1.2, 8.951, 6.144], [4.926, 4.071, 5.982], [9.696, 1.158, 8.476], [5.078, 9.391, 5.495], [9.421, 4.812, 12.395], [5.525, 4.123, 11.418], [1.77, 10.483, 6.156], [5.759, 2.565, 7.945], [1.024, 7.234, 20.672], [4.016, 1.964, 23.812], [0.015, 8.968, 22.223], [1.361, 0.905, 14.109], [9.206, 3.721, 20.192], [5.053, 9.006, 20.136], [6.681, 7.214, 22.709], [3.992, 9.407, 18.343], [4.018, 5.462, 23.811], [2.872, 0.214, 24.234], [7.413, 3.472, 16.805], [5.314, 7.212, 24.181], [0.818, 1.098, 18.411], [0.017, 5.466, 22.223], [5.266, 8.966, 22.225], [3.879, 3.837, 20.368], [0.062, 3.714, 24.178], [7.791, 1.964, 22.42], [7.794, 5.464, 22.418], [0.996, 1.641, 16.412], [6.466, 7.281, 20.534], [9.343, 8.034, 15.111], [3.309, 2.047, 18.808], [5.027, 5.508, 20.07], [8.843, 1.942, 18.449], [1.332, 3.354, 17.496], [8.122, 3.714, 24.231], [-0.159, 5.534, 20.089], [5.263, 1.965, 22.225], [2.874, 7.215, 24.233], [2.64, 0.394, 16.812], [9.051, 7.168, 20.441], [0.012, 1.963, 22.22], [9.267, 1.963, 23.808], [2.871, 3.715, 24.236], [3.845, 0.202, 20.421], [5.313, 3.713, 24.181], [9.27, 8.963, 23.812], [6.427, 0.1, 20.552], [9.266, 5.463, 23.808], [0.065, 0.215, 24.18], [2.379, 2.7, 13.443], [1.43, 3.714, 22.707], [2.544, 8.965, 22.421], [-0.228, 1.904, 20.017], [5.266, 5.464, 22.224], [9.207, 0.203, 20.329], [8.912, 8.797, 18.636], [6.498, 5.548, 18.727], [8.124, 0.216, 24.236], [4.018, 8.964, 23.81], [6.68, 0.214, 22.71], [6.393, 3.74, 20.552], [-0.072, 8.899, 20.116], [5.466, 8.889, 16.736], [7.654, 0.173, 16.866], [2.541, 1.965, 22.422], [2.544, 5.463, 22.421], [4.938, 2.041, 20.156], [5.314, 0.216, 24.182], [1.43, 0.213, 22.706], [2.772, 7.23, 18.15], [2.6, 2.502, 15.471], [7.792, 8.964, 22.427], [1.432, 7.214, 22.707], [3.923, 7.278, 19.936], [8.123, 7.211, 24.235], [0.064, 7.215, 24.179], [6.68, 3.714, 22.707], [1.22, 3.625, 20.41], [7.738, 0.205, 18.922], [7.64, 3.724, 18.85], [6.351, 1.929, 18.777], [6.422, 8.847, 18.562], [3.813, 0.926, 15.516], [4.13, 7.513, 16.695], [0.285, 10.009, 16.27], [9.723, 2.106, 15.62], [5.155, 0.503, 16.404], [2.068, 10.009, 13.09], [2.413, 6.909, 11.855], [7.971, 1.865, 16.098], [3.756, 5.273, 18.314], [7.789, 7.153, 18.968], [6.369, 8.806, 14.832], [1.522, 8.602, 14.264], [2.517, 0.158, 18.929], [1.255, 0.232, 20.583], [1.227, 7.442, 16.705], [7.133, 1.685, 14.406], [2.989, 1.215, 12.047], [8.937, 5.645, 18.507], [2.436, 3.957, 18.858], [1.388, 5.662, 18.779], [0.63, 9.644, 11.935], [7.154, 7.214, 16.751], [3.694, 10.139, 14.454], [1.56, 8.921, 18.823], [7.6, 7.482, 14.963], [0.488, 8.51, 15.653]]}, "run_times": ["melt and quench of 2 cells with the learned potential PET-MAD, 64 runs (172 atoms): 2,149 to 5,078 s each on 4 vCPUs (AMD EPYC, Intel Xeon).", "r²SCAN relaxation, 128 runs (172 atoms): 144 to 738 s each on 16 vCPUs (AMD EPYC, Intel Xeon).", "HSE06 single point, 4 runs (172 atoms): 580 to 1,245 s each on 16 vCPUs (AMD EPYC, Intel Xeon)."]}